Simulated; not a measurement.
{"formula": "MnRuRhSi", "space_group": "F-43m", "property": "Bader charges", "method": {"name": "r²SCAN, with Bader's analysis of the density", "program": "our DFT code", "known_error": "In our tests on over 100 crystals, our DFT code's and VASP's mean charges of an element differed by 0.01 e in the median, and by about 0.3 e at most, in perchlorates, where our DFT code's match a calculation with all the electrons."}, "notes": ["A Bader charge is not an oxidation state: in a salt it's usually smaller, and in an alloy it also counts how the atoms share the space.", "Our own script averages the atoms' charges, and gives any maximum of the density on a bond between two like atoms of a non-metal or metalloid to those atoms.", "Electrons between the atoms, as in an electride, count as an atom's unless the density has a maximum there.", "The remaining notes are on the crystal's structure and ground state.", "r²SCAN can give a metal moments that are too large, or that the real one lacks, and can choose the wrong order."], "caution": "The crystal's structure or ground state is in some doubt; see the notes after the results.", "values": {"mean_charges_e": {"Mn": 0.86, "Ru": -0.64, "Rh": -0.75, "Si": 0.53}, "mean_basin_volumes_Å3": {"Mn": 9.3, "Ru": 15.8, "Rh": 15.7, "Si": 11.1}}, "structure": {"cell": {"a": 5.918}, "sites": [["Mn", "4a", 0, 0, 0], ["Ru", "4c", 0.25, 0.25, 0.25], ["Rh", "4d", 0.75, 0.75, 0.75], ["Si", "4b", 0.5, 0.5, 0.5]], "relaxed_in": "r²SCAN", "starting_structure": "a calculated one from the Alexandria database"}, "ground_state": {"method": "r²SCAN", "program": "our DFT code", "energy_above_hull_meV_per_atom": 15, "magnetic_order": "antiferromagnetic"}, "notes_on_the_results": {"notes": ["The remaining notes are on the crystal's structure and ground state.", "In its magnetic order, a distortion strains the crystal by up to 0.3% and shifts atoms by up to 0.04 Å, which is averaged out in the structure that is given."]}, "run_times": {"this_property": ["Our DFT code, r²SCAN single point with Bader charges (16 atoms, 1,024 k-points, spin-polarised): 44 s on 16 vCPUs (AMD EPYC)."]}}